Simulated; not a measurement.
{"series": "Displacing an atom A, bonded to 4 X, in crystals AX of the wurtzite structure, with the kick's direction fixed (about 3° off [0 0 0 −1], 69° from pointing at a bonded neighbour)", "what_changes": "the crystal", "about": "These values are gathered from the members' own records, and the series may have further members that aren't given here. A pair of members is compared in the methods that have both. The methods disagree on it if two put it in opposite orders, each by more than any stated margin, and it's otherwise too close to tell if one is within that margin. Signs are counted likewise. A percentage is null where the mean size is within the margin. Agreement between methods doesn't show that they're right.", "quantities": [{"quantity": "the threshold displacement energy for any lasting damage, in eV", "methods_and_checks": ["Molecular dynamics in r²SCAN, in VASP, from rest, in cells of about 140 to 200 atoms. The damage may be among any of the crystal's elements, and not only the struck one. In tetrahedral semiconductors this method passed its check against measurements. It sets r²SCAN's least threshold for a vacancy and an interstitial, over 10 to 16 directions, against one study's least threshold for each atom, as measured by irradiation with electrons: Si in Si, 10.4 against 12.9 eV (−19%, Loferski and Rappaport, Phys. Rev. 111, 432 (1958)); Ge in Ge, 9.52 against 14.5 eV (−34%, Loferski and Rappaport, Phys. Rev. 111, 432 (1958)); C in diamond, 31.1 against 35 eV (−11%, Phys. Rev. B 14, 3690 (1976)); C in SiC (3C), 18 against 21 eV (−14%, Limoge, C. R. Physique 9, 370 (2008)); As in GaAs, 10.4 against 10 eV (+4%, Barry et al., IEEE Trans. Nucl. Sci. 37, 1726 (1990)); P in InP, 10.4 against 8 eV (+30%, Massarani and Bourgoin, Phys. Rev. B 34, 2470 (1986)); Ga in GaN, 23.7 against 19 eV (+25%, IEEE Trans. Nucl. Sci. (2002)). The median error is 19%, against a pass mark of 25%. Of the 13 pairs whose measured values differ by a factor of 1.5 or more, 11 are in the right order, against a mark of 80%, and the error in their log ratios is 32% of those ratios' size, against a mark of 50%. Our rule for an empty site was changed after InP's first results had been seen. That is 7 of the 14 atoms that were planned, and the rest were left out for their cost and their little use in chips. Indium in InP wasn't among them, as its two measurements disagree (3 to 4 eV, and 6.7), but our 10.4 eV is at least 55% over both, and with 6.7 the pairs' order would just miss its mark. Our damage may be among any element and has to last only a picosecond or less, whereas a measurement is put down to one element, and sees only defects that last far longer."], "members": [{"member": "Al in AlN", "r²SCAN": 102.0}, {"member": "Ga in GaN", "note": "The site that is emptied is one of N. In this direction the damage was watched three times as long as in others, since that of one kick had healed, or seemed to change, after the usual time.", "r²SCAN": 59.0}]}, {"quantity": "the threshold displacement energy for a vacancy and an interstitial, in eV", "methods_and_checks": ["Molecular dynamics in r²SCAN, in VASP, from rest, in cells of about 140 to 200 atoms. The damage may be among any of the crystal's elements, and not only the struck one. In tetrahedral semiconductors this method passed its check against measurements. It sets r²SCAN's least threshold for a vacancy and an interstitial, over 10 to 16 directions, against one study's least threshold for each atom, as measured by irradiation with electrons: Si in Si, 10.4 against 12.9 eV (−19%, Loferski and Rappaport, Phys. Rev. 111, 432 (1958)); Ge in Ge, 9.52 against 14.5 eV (−34%, Loferski and Rappaport, Phys. Rev. 111, 432 (1958)); C in diamond, 31.1 against 35 eV (−11%, Phys. Rev. B 14, 3690 (1976)); C in SiC (3C), 18 against 21 eV (−14%, Limoge, C. R. Physique 9, 370 (2008)); As in GaAs, 10.4 against 10 eV (+4%, Barry et al., IEEE Trans. Nucl. Sci. 37, 1726 (1990)); P in InP, 10.4 against 8 eV (+30%, Massarani and Bourgoin, Phys. Rev. B 34, 2470 (1986)); Ga in GaN, 23.7 against 19 eV (+25%, IEEE Trans. Nucl. Sci. (2002)). The median error is 19%, against a pass mark of 25%. Of the 13 pairs whose measured values differ by a factor of 1.5 or more, 11 are in the right order, against a mark of 80%, and the error in their log ratios is 32% of those ratios' size, against a mark of 50%. Our rule for an empty site was changed after InP's first results had been seen. That is 7 of the 14 atoms that were planned, and the rest were left out for their cost and their little use in chips. Indium in InP wasn't among them, as its two measurements disagree (3 to 4 eV, and 6.7), but our 10.4 eV is at least 55% over both, and with 6.7 the pairs' order would just miss its mark. Our damage may be among any element and has to last only a picosecond or less, whereas a measurement is put down to one element, and sees only defects that last far longer."], "members": [{"member": "Al in AlN", "r²SCAN": 102.0}, {"member": "Ga in GaN", "note": "The site that is emptied is one of N. In this direction the damage was watched three times as long as in others, since that of one kick had healed, or seemed to change, after the usual time.", "r²SCAN": 59.0}]}, {"quantity": "the energy stored in the relaxed damage that the weakest damaging kick leaves, in eV", "methods_and_checks": ["Single points in VASP, without spin, on the damage that r²SCAN's molecular dynamics left, relaxed in r²SCAN. The members' damage may be of different kinds. These energies haven't been checked against measurements."], "members": [{"member": "Al in AlN", "r²SCAN": 11.96, "PBEsol": 11.4, "RPBE": 11.7, "HSE06": 11.82}, {"member": "Ga in GaN", "note": "The site that is emptied is one of N. In this direction the damage was watched three times as long as in others, since that of one kick had healed, or seemed to change, after the usual time.", "r²SCAN": 7.26, "PBEsol": 6.54, "RPBE": 6.96, "HSE06": 7.03}], "agreement": {"margin": 0.2, "all methods": {"on_each_member's_sign": {"agree": 2, "disagree": 0}, "on_each_pair's_order": {"agree": 1, "disagree": 0}}, "PBEsol against r²SCAN": {"on_each_member's_sign": {"agree": 2, "disagree": 0}, "on_each_pair's_order": {"agree": 1, "disagree": 0}, "mean_difference": -0.64, "mean_absolute_difference_as_percent_of_the_mean_size": 6.7, "mean_absolute_difference_in_changes_between_members_as_percent_of_their_mean_size": 3.4}, "RPBE against r²SCAN": {"on_each_member's_sign": {"agree": 2, "disagree": 0}, "on_each_pair's_order": {"agree": 1, "disagree": 0}, "mean_difference": -0.28, "mean_absolute_difference_as_percent_of_the_mean_size": 2.9, "mean_absolute_difference_in_changes_between_members_as_percent_of_their_mean_size": 0.9}, "HSE06 against r²SCAN": {"on_each_member's_sign": {"agree": 2, "disagree": 0}, "on_each_pair's_order": {"agree": 1, "disagree": 0}, "mean_difference": -0.185, "mean_absolute_difference_as_percent_of_the_mean_size": 1.9, "mean_absolute_difference_in_changes_between_members_as_percent_of_their_mean_size": 1.9}}}]}